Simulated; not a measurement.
{"film": "amorphous InGaZnO₄", "defect": "one added H", "method": "Plane-wave PAW DFT in VASP 6.6.1, with the potentials In_d, Ga_d_GW, Zn, O and H, at 450 eV, in a periodic amorphous cell of about 72 metal atoms, made self-consistent at the one k-point (¼, ¼, ¼). Each run begins with a rough one in PBEsol, which in a charged cell gives a BRMIX warning, as it starts from neutral atoms. Every run is a single point at a structure that r²SCAN relaxed in our DFT code, in a cell that a learned potential had quenched. A defect's structure is a minimum from a search about one site. It needn't be the lowest there, nor its charge the stable one. The cell has one defect for about 100 O, and a uniform background cancels any charge. Its O are matched to the perfect film's by the least movement, which also names any vacant site, and a distance from the defect is from the nearest of that site and its H. The O K edge is the absorption of X-rays by one O's 1s electron, in the dipole approximation, as the mean of three polarisations. The cell is made self-consistent, without spin, with a whole 1s electron or half of one taken from that O and from the cell, in the meta-GGA r²SCAN or LAK. With that density held, the empty levels are found at four special k-points. A line's energy is its level, plus the cost in total energy of the whole hole in the same functional, plus one constant for each method, which puts crystalline ZnO's highest peak at 537.6 eV, the median of seven published spectra, which span 1.1 eV. Lines are Gaussians, 1 eV wide at half height, and there are no vibrations or excitations of a second electron. Everything is for 528 to 548 eV. The edge is where the cross-section first reaches 0.25 Mb, the mean energy is weighted by it, and a peak is a maximum that stands out by 3% of the highest. An initial-state shift is the depth of r²SCAN's 1s level with no hole, less the mean in the perfect cell. For that, the levels of the half of the atoms that lie furthest from the defect are aligned with the perfect cell's. The O is the hydroxyl's, or at a vacancy the one within 4 Å whose level the vacancy changes most, up or down. It's compared with the O at the same site of the perfect film. A film's spectrum would be the mean over all its O. The initial-state shifts aren't corrected for the charged defect's periodic images or background. In, Ga and Zn count as bonded to O within 2.65, 2.35 and 2.5 Å, and to H within 2.45, 2.2 and 2.25, and H to O within 1.3.", "film's_making": "The film is modelled by 8 cubic, periodic and stoichiometric cells of 168 atoms, with no surface and no hydrogen of their own. A learned potential cooled each from a melt, at 10 K/ps from 1,900 to 700 K, at no pressure. r²SCAN relaxed the cells to zero pressure, though a cube keeps a shear stress of about 1 GPa, and aged them: it put a vacancy (neutral, and +2) or a proton at each O, or a hydride beside each metal atom, relaxed, undid that and relaxed again, and kept any form that was over 0.04 eV lower with no O–O or metal–metal bond. A wider search can still find lower ones. A sputtered or ALD film isn't made so, and its structure may differ.", "known_errors": "At three sites in r²SCAN with a whole hole, a 3×3×3 mesh in place of the four k-points changed the cross-section by 1% on average, and moved the edge and peaks by at most 0.1 eV, though a faint peak can come or go. No larger cell was tried, and no second code has repeated a spectrum.", "lab_check": "Six measured peaks of crystalline β-Ga₂O₃, In₂O₃ and Mg(OH)₂ were compared with our nearest ones. On the scale that we had fixed beforehand, from the highest peaks of ZnO and MgO, r²SCAN's with a whole hole were 1.0 eV off on average, or 30% of the peaks' spacing, which misses our bar of 15%. That matched different peaks of MgO, so after seeing the spectra we set the scale here on ZnO alone. On it the miss is 0.5 eV (15%) with a whole hole in either functional, which is no fresh test. Half a hole does as well on the oxides, but gives no separate first peak in the hydroxide. The heights weren't checked, and we found no measured spectrum of a film like these or of a defect.", "series": "O K edges: added H atoms in amorphous InGaZnO₄", "cell": {"name": "cell 6, site 132", "atoms_with_no_defect": "In24 Ga24 Zn24 O96", "side_Å": 12.75, "film's_density_g/cm³": 5.84}, "charge": "+1", "hydrogen_is": "a hydroxyl", "atoms_within_4_Å_of_the_defect_or_described_below,_by_their_numbers_in_this_cell,_xyz_in_Å": "H 168: 0.00 0.00 0.00; O 75: -0.28 -0.93 0.00; O 123: -0.77 1.24 1.56; Zn 51: -1.49 -0.56 1.56; Ga 41: -0.89 -1.52 -1.69; O 151: 2.50 0.20 -0.02; O 111: -0.10 2.01 -1.71; In 2: 1.51 0.79 -2.09; Ga 45: 2.20 -1.38 0.91; O 117: 0.72 -1.14 -2.51; In 17: -0.68 2.82 0.14; O 112: 1.09 -2.00 2.25; O 134: -2.35 -0.60 -2.23; O 118: 1.28 3.07 0.90; O 77: -3.35 0.05 0.81; O 132: 2.28 -2.89 -0.23; O 125: -0.98 -3.32 -1.42; O 80: -2.51 -2.40 1.49; Zn 63: 2.29 -2.30 -2.13; O 99: -1.16 -0.56 3.67; Zn 71: 0.61 -3.87 -0.36", "O": "atom 75", "is": "a hydroxyl's O", "neighbours_(and_how_many_O_each_metal_has)": "Ga at 1.89 Å (4 O), Zn at 2.01 Å (5 O); H at 0.971 Å", "from_the_defect_Å": 0.97, "in_the_perfect_film": "Ga at 1.85 Å (4 O), Zn at 1.95 Å (5 O), Ga at 2.00 Å (5 O)", "moved_from_there_Å": 0.32, "initial-state_shift_in_r²SCAN_eV": 0.68, "of_which_the_change_from_the_perfect_film_eV": 1.21, "absorption_in_the_perfect_film": {"cross-section_in_Mb_at_every_0.5_eV_from_528_eV": {"r²SCAN, whole hole": "0.00 0.00 0.00 0.00 0.00 0.02 0.05 0.12 0.25 0.43 0.61 0.66 0.75 0.88 0.89 0.80 0.75 0.73 0.72 0.75 0.85 0.96 0.97 0.83 0.65 0.52 0.42 0.38 0.38 0.43 0.45 0.45 0.41 0.37 0.35 0.34 0.34 0.36 0.37 0.39 0.39", "r²SCAN, half a hole": "0.00 0.00 0.00 0.00 0.01 0.04 0.08 0.15 0.26 0.41 0.48 0.55 0.72 0.85 0.89 0.86 0.82 0.77 0.78 0.83 0.93 1.10 1.21 1.12 0.92 0.73 0.59 0.50 0.52 0.56 0.56 0.53 0.49 0.45 0.43 0.42 0.42 0.42 0.43 0.44 0.44", "LAK, whole hole": "0.00 0.00 0.00 0.00 0.00 0.02 0.05 0.13 0.27 0.45 0.61 0.65 0.73 0.86 0.87 0.79 0.74 0.72 0.69 0.70 0.79 0.91 0.92 0.78 0.62 0.50 0.42 0.37 0.37 0.42 0.45 0.45 0.40 0.37 0.36 0.34 0.33 0.35 0.36 0.38 0.37"}, "peaks_in_eV_(and_Mb)": {"r²SCAN, whole hole": "534.7 (0.91), 538.7 (0.98), 543.1 (0.46)", "r²SCAN, half a hole": "534.9 (0.89), 539.0 (1.21), 542.9 (0.56)", "LAK, whole hole": "534.7 (0.88), 538.7 (0.93), 543.1 (0.46)"}, "edge_eV": {"r²SCAN, whole hole": 532.0, "r²SCAN, half a hole": 531.95, "LAK, whole hole": 531.95}, "mean_energy_eV": {"r²SCAN, whole hole": 538.81, "r²SCAN, half a hole": 539.15, "LAK, whole hole": 538.79}}, "absorption_with_the_defect": {"cross-section_in_Mb_at_every_0.5_eV_from_528_eV": {"r²SCAN, whole hole": "0.00 0.00 0.00 0.00 0.00 0.00 0.00 0.00 0.01 0.03 0.09 0.23 0.44 0.66 0.81 0.86 1.06 1.30 1.25 1.02 0.90 0.94 0.94 0.92 0.91 0.85 0.75 0.61 0.47 0.38 0.38 0.41 0.41 0.38 0.35 0.34 0.34 0.35 0.35 0.36 0.38", "r²SCAN, half a hole": "0.00 0.00 0.00 0.00 0.00 0.00 0.00 0.00 0.01 0.04 0.09 0.17 0.29 0.41 0.47 0.53 0.69 0.91 1.12 1.18 1.04 1.02 1.10 1.21 1.25 1.17 1.06 0.88 0.65 0.54 0.55 0.58 0.56 0.50 0.44 0.42 0.41 0.40 0.41 0.45 0.46", "LAK, whole hole": "0.00 0.00 0.00 0.00 0.00 0.00 0.00 0.00 0.01 0.03 0.09 0.24 0.45 0.66 0.83 0.88 1.03 1.26 1.24 1.03 0.89 0.90 0.88 0.84 0.86 0.83 0.74 0.61 0.49 0.39 0.36 0.38 0.40 0.39 0.36 0.34 0.33 0.34 0.35 0.35 0.36"}, "peaks_in_eV_(and_Mb)": {"r²SCAN, whole hole": "536.6 (1.32), 538.7 (0.95), 543.8 (0.42)", "r²SCAN, half a hole": "537.3 (1.19), 539.9 (1.25), 543.6 (0.58)", "LAK, whole hole": "536.7 (1.29), 544.1 (0.40)"}, "edge_eV": {"r²SCAN, whole hole": 533.55, "r²SCAN, half a hole": 533.86, "LAK, whole hole": 533.53}, "mean_energy_eV": {"r²SCAN, whole hole": 539.4, "r²SCAN, half a hole": 540.16, "LAK, whole hole": 539.37}}, "change_from_the_perfect_film_eV": {"edge": {"r²SCAN, whole hole": 1.55, "r²SCAN, half a hole": 1.91, "LAK, whole hole": 1.58}, "mean energy": {"r²SCAN, whole hole": 0.59, "r²SCAN, half a hole": 1.0, "LAK, whole hole": 0.58}}, "run_times": ["r²SCAN ground state, with core levels and field gradients, in VASP, 2 runs (168 to 169 atoms): 497 to 563 s each on 16 vCPUs (AMD EPYC, Intel Xeon).", "r²SCAN single point with a core hole, and its absorption at that density, in VASP, 2 runs (168 to 169 atoms): 1,448 to 1,816 s each on 16 vCPUs (AMD EPYC).", "r²SCAN single point with half a core hole, and its absorption at that density, in VASP, 2 runs (168 to 169 atoms): 1,378 to 2,562 s each on 16 vCPUs (AMD EPYC, Intel Xeon).", "LAK single point with a core hole, and its absorption at that density, in VASP, 2 runs (168 to 169 atoms): 2,595 to 4,099 s each on 16 vCPUs (AMD EPYC).", "LAK ground state, with core levels and field gradients, in VASP, 2 runs (168 to 169 atoms): 605 to 847 s each on 16 vCPUs (AMD EPYC)."]}